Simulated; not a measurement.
{"formula": "Zn4Mn5Te3O18", "space_group": "C2/c", "property": "effective masses", "method": {"name": "r²SCAN+U without spin–orbit coupling or phonons, as the bare bands' conductivity masses, averaged over each edge's carriers at 300 K", "program": "The DFT code and BoltzTraP2 26.3.1"}, "notes": ["A carrier's mass is the harmonic mean over directions.", "The distance to the next band is the least at one k-point, among the states within 0.1 eV of the edge.", "The moments are held in their order, which a real crystal may have lost at 300 K. Another order, even of nearly the same energy, can halve or double a heavy mass.", "Values are capped at 50 mₑ. A heavier mass is only rough, and the interpolation's noise can make it far too light.", "These masses can depend strongly on the U, and with the same U two codes differed by a quarter in one of our tests. Real carriers in such a crystal may hop as small polarons, which are left out.", "Coordinates of k are in the reciprocal axes of the conventional cell.", "The remaining notes are on the crystal's structure and ground state.", "In our tests on oxides of divalent Mn or Ni, the gap in r²SCAN with a U was mostly too narrow, by up to 1.8 eV.", "r²SCAN+U can choose the wrong magnetic order, or give one to a crystal that really has none."], "caution": "Some of these results are doubtful; see the notes after them.", "structure": {"cell": {"a": 15.109, "b": 8.926, "c": 10.547, "beta": 92.43}, "sites": [["Zn", "8f", 0.0271, 0.3513, 0.054], ["Zn", "8f", 0.2037, 0.1445, 0.9257], ["Mn", "4e", 0, 0.8006, 0.25], ["Mn", "8f", 0.1408, 0.1365, 0.253], ["Mn", "8f", 0.1592, 0.2738, 0.5562], ["Te", "4a", 0, 0, 0], ["Te", "8f", 0.1634, 0.4981, 0.3052], ["O", "8f", 0.0715, 0.0294, 0.6519], ["O", "8f", 0.0755, 0.1629, 0.9444], ["O", "8f", 0.0668, 0.159, 0.4242], ["O", "8f", 0.0792, 0.4898, 0.4403], ["O", "8f", 0.1019, 0.3479, 0.2052], ["O", "8f", 0.1016, 0.3455, 0.7172], ["O", "8f", 0.2247, 0.3371, 0.3902], ["O", "8f", 0.2402, 0.3548, 0.8968], ["O", "8f", 0.2517, 0.4869, 0.6745]], "relaxed_in": "r²SCAN+U (U = 1.7 eV on Mn)", "starting_structure": "a calculated one from the Materials Project"}, "values": {"electron_mass_mₑ": 0.33, "electron_masses_by_direction_mₑ": {"along b": 0.32, "at 16° from c": 0.34, "at 16° from the normal to the bc plane": 0.35}, "electron_density_of_states_mass_mₑ": 0.33, "effective_density_of_conduction_states_at_300_K_per_cm3": 4.7e+18, "conduction_bottom_at": "Γ", "distance_to_the_next_conduction_band_of_its_spin_eV": 1.54, "hole_mass_mₑ": "over 50", "hole_masses_by_direction_mₑ": {"along b": "over 50", "at 5° from the normal to the bc plane": "over 50", "at 5° from c": "over 50"}, "hole_density_of_states_mass_mₑ": 17, "effective_density_of_valence_states_at_300_K_per_cm3": 1.7e+21, "valence_top_at": "zone-boundary point k = (1, 0, −0.5)", "distance_to_the_next_valence_band_of_its_spin_eV": 0.05}, "ground_state": {"method": "r²SCAN+U", "program": "dft", "energy_above_hull_meV_per_atom": 24, "magnetic_order": "antiferromagnetic"}, "notes_on_the_results": {"notes": ["The valence band comes within 0.02 eV of its top at Γ too.", "Holes, whose edge lies at the zone-boundary point k = (1, 0, −0.5): 75 mₑ along b, 150 at 5° from the normal to the bc plane and 570 at 5° from c, with a harmonic mean of 140. Their band comes within 0.02 eV of that edge at Γ, where the gap counts as direct. Their density-of-states mass, with all bands and valleys, is 16.6 mₑ. At the edge's own wavevector, the next band of its spin lies 0.10 eV lower. Among the states within 0.1 eV of the edge, that vertical distance falls to about 0.05 eV.", "The gap of these bands, 1.02 eV, is well under HSE06's, 1.95, so their edges may be other states than the real ones, or have other shapes."], "on_the_method": {"known_error": "We have no test on magnets or on bands as narrow as its holes', whose masses depend strongly on the functional and the U, and whose real carriers often hop as small polarons."}}, "run_times": {"this_property": ["r²SCAN+U single point with band energies, 8 runs (60 atoms, 60 k-points, spin-polarised): from 2.4 min (bands at 23 k-points) to 14 min (bands at 159 k-points) on 16 vCPUs (Intel Xeon), summing to 78 min.", "BoltzTraP2, band interpolation and Boltzmann transport (60 atoms, 12 bands, 378 irreducible k-points): 14 s on 4 vCPUs (AMD EPYC).", "Together these used 21 vCPU-hours."]}}